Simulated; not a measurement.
{"formula": "ZnS", "space_group": "P3m1", "property": "orbital make-up of the electronic states", "method": {"name": "r²SCAN, with Löwdin's projections of the states", "program": "our DFT code", "known_error": "In our tests on 61 crystals, our DFT code and VASP agreed within 0.05 eV on a centre and 1 point on a share nine times in ten, but another choice of orbitals often changes a share by 10 to 60% of itself, and typically moves a centre by 0.1 eV, or by 0.3 for an early metal's d and 0.7 for a metal's p."}, "notes": ["Our DFT code projects the states on free atoms' orbitals, made orthogonal by Löwdin's method, and our own script averages over energy, so counts and shares are approximate.", "A shell's centre is the mean energy of the middle 80% of its filled states, over all its element's atoms, and its marks are the means around their 10% and 90% points. Its count includes its share of the bonds, so a formally empty shell has one too.", "In our tests against measurement (in arXiv:1505.05245 and arXiv:2007.11150), r²SCAN put the d states of Zn and Cd 1.6 to 3.2 eV too high.", "Energies are from the valence-band top, and states are counted down to −17 eV. A shell may have gaps between its marks, so its centre is a mean and needn't be a level. Weight in a distant band can pull a mark far out, and the centre too.", "The shares of the highest filled and the lowest empty state are means over any states that are degenerate with them. Those within 0.3 eV can differ, since a flatter band nearby can outweigh that state.", "The remaining notes are on the crystal's structure and ground state.", "The gap in r²SCAN is typically 20 to 30% too narrow, by our tests."], "caution": "Some of these results are doubtful; see the notes after them.", "structure": {"cell": {"a": 3.81, "c": 62.275}, "sites": [["Zn", "1a", 0, 0, 0], ["Zn", "1a", 0, 0, 0.1001], ["Zn", "1a", 0, 0, 0.25], ["Zn", "1a", 0, 0, 0.3501], ["Zn", "1a", 0, 0, 0.5], ["Zn", "1a", 0, 0, 0.65], ["Zn", "1a", 0, 0, 0.8], ["Zn", "1b", "1/3", "2/3", 0.15], ["Zn", "1b", "1/3", "2/3", 0.3], ["Zn", "1b", "1/3", "2/3", 0.45], ["Zn", "1b", "1/3", "2/3", 0.6], ["Zn", "1b", "1/3", "2/3", 0.7001], ["Zn", "1b", "1/3", "2/3", 0.85], ["Zn", "1b", "1/3", "2/3", 0.9501], ["Zn", "1c", "2/3", "1/3", 0.05], ["Zn", "1c", "2/3", "1/3", 0.2], ["Zn", "1c", "2/3", "1/3", 0.4], ["Zn", "1c", "2/3", "1/3", 0.55], ["Zn", "1c", "2/3", "1/3", 0.75], ["Zn", "1c", "2/3", "1/3", 0.9], ["S", "1a", 0, 0, 0.0375], ["S", "1a", 0, 0, 0.1375], ["S", "1a", 0, 0, 0.2874], ["S", "1a", 0, 0, 0.3875], ["S", "1a", 0, 0, 0.5375], ["S", "1a", 0, 0, 0.6875], ["S", "1a", 0, 0, 0.8375], ["S", "1b", "1/3", "2/3", 0.1875], ["S", "1b", "1/3", "2/3", 0.3376], ["S", "1b", "1/3", "2/3", 0.4875], ["S", "1b", "1/3", "2/3", 0.6374], ["S", "1b", "1/3", "2/3", 0.7375], ["S", "1b", "1/3", "2/3", 0.8874], ["S", "1b", "1/3", "2/3", 0.9875], ["S", "1c", "2/3", "1/3", 0.0876], ["S", "1c", "2/3", "1/3", 0.2375], ["S", "1c", "2/3", "1/3", 0.4375], ["S", "1c", "2/3", "1/3", 0.5875], ["S", "1c", "2/3", "1/3", 0.7875], ["S", "1c", "2/3", "1/3", 0.9375]], "relaxed_in": "r²SCAN", "starting_structure": "a calculated one from the Materials Project"}, "values": {"filled_shells": {"Zn 3d": {"electrons_per_atom": 10.0, "centre_eV": -6.13, "lower_mark_eV": -6.5, "upper_mark_eV": -5.2}, "S 3p": {"electrons_per_atom": 5.2, "centre_eV": -2.62, "lower_mark_eV": -5.8, "upper_mark_eV": -0.8}}, "shares_within_0.3_eV_of_the_valence_band_top_percent": {"S 3p": 88, "Zn 3d": 10, "the rest": 2}, "shares_within_0.3_eV_of_the_conduction_band_bottom_percent": {"S 3p": 5, "the rest": 95}, "shares_of_the_highest_filled_state_percent": {"S 3p": 89, "Zn 3d": 10, "the rest": 1}, "shares_of_the_lowest_empty_state_percent": {"the rest": 100}}, "ground_state": {"method": "r²SCAN", "program": "our DFT code", "energy_above_hull_meV_per_atom": 0, "magnetic_order": "none"}, "notes_on_the_results": {"notes": ["The rest of the states lies in shells that aren't named, such as most elements' outer s, or in no orbital, as between the atoms. At the conduction-band bottom it is so large that the named shells are a poor description. Most metals' empty p shells aren't projected on, so their neighbours' counts and shares take in part of that weight."]}, "run_times": {"this_property": ["Our DFT code, r²SCAN single point with density of states (40 atoms, 192 k-points, 867-point k-mesh for the density of states): 4.6 min on 16 vCPUs (AMD EPYC)."]}}